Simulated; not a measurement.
{"formula": "ZrNi2Pt", "space_group": "I-4m2", "property": "plasma frequency and Fermi velocity", "method": {"name": "r²SCAN", "program": "The DFT code and BoltzTraP2 26.3.1", "known_error": "In our tests on 28 metals, its plasma frequencies missed the measured ones by 13% in the median and were mostly too high, most of all in the magnets Fe and FeSn, at 1.7 and 2.6 times the measured."}, "notes": ["BoltzTraP2 interpolated the bands from 725 irreducible k-points. The sums over the Fermi surface are at 300 K, without spin–orbit coupling. The plasma frequency is Drude's, unscreened. All electrons are taken to have one mean free path λ, which isn't calculated. Correlations that make electrons heavier are left out."], "values": {"plasma_frequency_eV": 3.97, "rms_fermi_velocity_1e5_m_per_s": 4.14, "resistivity_times_mean_free_path_1e-16_ohm_m2": 14.2, "lowest_plasma_frequency_eV": 3.89, "highest_plasma_frequency_eV": 4.0, "resistivity_times_mean_free_path_along_best_axis_1e-16_ohm_m2": 13.2, "resistivity_times_mean_free_path_along_worst_axis_1e-16_ohm_m2": 16.6}, "structure": {"cell": {"a": 3.786, "c": 7.912}, "sites": [["Zr", "2a", 0, 0, 0], ["Ni", "2b", 0, 0, 0.5], ["Ni", "2c", 0, 0.5, 0.25], ["Pt", "2d", 0, 0.5, 0.75]], "relaxed_in": "r²SCAN", "starting_structure": "a calculated one from the Alexandria database"}, "ground_state": {"method": "r²SCAN", "program": "dft", "energy_above_hull_meV_per_atom": 77, "magnetic_order": "none"}, "notes_on_the_results": {"notes": ["The plasma frequency is 4.00 eV in the ab plane and 3.89 along c, with a root mean square of 3.97. On their own k-mesh, these sums have 0.50 states per eV and atom at the Fermi level.", "The resistivity times λ is 13.2 × 10⁻¹⁶ Ω m² in the ab plane and 16.6 along c, with a harmonic mean of 14.2.", "The remaining notes are on the crystal's structure and ground state.", "The crystal lies 77 meV per atom above another structure of this formula, one built by analogy with a form of ZrPd₂Pt, in space group Cmcm."]}, "run_times": {"this_property": ["r²SCAN single point with band energies, 5 runs (4 atoms, 864 k-points): from 20 s (bands at 114 k-points) to 51 s (bands at 725 k-points) on 4 vCPUs (Intel Xeon), summing to 2.8 min.", "BoltzTraP2, band interpolation and Boltzmann transport, 3 runs (4 atoms): from 7 s (4 bands, 114 irreducible k-points) to 10 s (5 bands, 725 irreducible k-points) on 4 vCPUs (AMD EPYC), summing to 25 s.", "Together these used 13 vCPU-minutes."]}}